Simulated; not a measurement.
{"material": "In on ZnO(10-10)", "family": "contacts to zinc oxide and gallium oxide", "design": {"semiconductor": "ZnO", "face": "(10-10)", "contact": "In"}, "name": "In on ZnO(10-10)", "semiconductor": "ZnO", "semiconductor_face": "(10-10)", "contact": "In", "contact_structure": "body-centred tetragonal", "contact_space_group": "I4/mmm", "spin": "none, so any magnetic order is left out", "terminating_element": null, "segregated_element": null, "method": "Periodic cells of alternating semiconductor and contact, each with two interfaces and its own orientation of the contact, which takes the strain. The learned potential PET-MAD chose each cell's endings and arrangement. Our DFT code then relaxed all but the semiconductor's middle in r²SCAN (PAW, 480 eV). A barrier joins r²SCAN's Fermi level to the bulk's HSE06 band edges through the electrostatic potential in that middle, with spin–orbit coupling in the valence edge. It and the interface energy are means of the cell's two interfaces. The interface energy is against the bulk semiconductor and the strained contact, whose strain energy is the learned potential's, at the chemical potentials given, which are in the middle of any range that is left free, and against the pure element for any added atoms. That with no reservoir has each cell at the potentials that favour it least, of those that the two crystals allow. A relaxation has settled once its forces are under 0.12 eV/Å and the next step promises under 0.03 eV, or once they are under 0.35 eV/Å and two steps have gained under 0.03 eV.", "check_against_measurements": {"summary": "This method failed its comparison with measurements on such contacts. Against published electron barriers of 28 contacts on ZnO and β-Ga₂O₃, it was 0.57 eV off (root mean square), and 0.28 eV too low on average. The difference between two contacts was 0.75 eV off, which is worse than the 0.25 eV of predicting none, as it makes barriers vary with the metal far more than measured ones do. Compounds and interface energies are unchecked. That comparison came before the search was made to favour stoichiometric faces, and a rerun of most of its cases was still worse than predicting none. The calculated gaps of ZnO and β-Ga₂O₃ are only 2.50 and 4.19 eV, against a measured 3.35 (as quoted in Allen's thesis, University of Canterbury, 2008) and 4.88 (as quoted by Mock et al., Physical Review B 96, 245205, 2017), so hole barriers are probably too low. So these values are this method's, and aren't known to be a real contact's.", "properties": {}}, "notes": ["every interface is clean and at 0 K; the search lets the outer 3 to 4 Å of each crystal mix, which for a reactive metal can take up most or all of the contact, as that may be only 11 Å thick", "the search is short and can miss the lowest arrangement, and the barriers have no image lowering or band bending", "the k-mesh is shifted to leave out the zone's centre, so states at a band's very edge aren't sampled; a negative barrier means that the Fermi level lies in the band, and its size is rough", "VASP supplied the band edges' small steps from the k-mesh to the true extrema, and the spin–orbit shift", "in choosing the cells, any more or less O than a stoichiometric face has was priced at whichever end of the semiconductor's range of chemical potentials favours it least"], "caution": "Some of these results are doubtful; see the notes after them.", "electron_barrier_eV": 0.01, "hole_barrier_eV": 2.49, "hse06_band_gap_eV": 2.5, "interface_energy_J_per_m2": 0.69, "interface_energy_with_no_reservoir_J_per_m2": 0.69, "values_are": "means over the cells", "cells_without_a_result": 0, "barrier_standard_error_eV": 0.16, "barrier_standard_error_is": "from the 0.27 eV by which such a contact's cells usually scatter", "chemical_potentials_against_the_elements_eV": {"Zn": -1.64, "O": -1.64, "In": 0.0}, "cells": [{"contact_face": "(103)", "contact_strains_percent": [-0.1, -4.5], "area_angstrom2": 67.7, "formula": "In36O64Zn64", "electron_barrier_eV": -0.08, "hole_barrier_eV": 2.57, "interface_energy_J_per_m2": 0.64, "k_mesh": [4, 4, 1], "largest_force_eV_per_angstrom": 0.051, "relaxation_settled": true, "thickest_mixed_layer_angstrom": 0.0, "contact_atoms": 36, "contact_atoms_over_3.6_angstrom_from_the_semiconductors": 20, "structure_from_the_learned_potential": {"lattice_angstrom": [[6.478, 0.0, 0.0], [0.0, 10.451, 0.0], [-4.797, 2.532, 36.497]], "species": ["In", "In", "In", "In", "In", "In", "In", "In", "In", "In", "In", "In", "Zn", "Zn", "Zn", "Zn", "O", "O", "O", "O", "O", "O", "O", "O", "Zn", "Zn", "Zn", "Zn", "Zn", "Zn", "Zn", "Zn", "O", "O", "O", "O", "O", "O", "O", "O", "Zn", "Zn", "Zn", "Zn", "Zn", "O", "Zn", "O", "Zn", "O", "Zn", "O", "Zn", "O", "Zn", "O", "Zn", "O", "Zn", "O", "Zn", "O", "Zn", "O", "Zn", "O", "Zn", "O", "Zn", "O", "Zn", "O", "Zn", "O", "Zn", "O", "Zn", "O", "Zn", "O", "Zn", "O", "Zn", "O", "Zn", "O", "Zn", "O", "Zn", "O", "Zn", "O", "Zn", "O", "Zn", "O", "Zn", "O", "Zn", "O", "Zn", "O", "Zn", "O", "Zn", "O", "Zn", "O", "Zn", "Zn", "Zn", "Zn", "O", "O", "O", "O", "O", "O", "O", "O", "Zn", "Zn", "Zn", "Zn", "Zn", "Zn", "Zn", "Zn", "O", "O", "O", "O", "O", "O", "O", "O", "Zn", "Zn", "Zn", "Zn", "In", "In", "In", "In", "In", "In", "In", "In", "In", "In", "In", "In", "In", "In", "In", "In", "In", "In", "In", "In", "In", "In", "In", "In"], "cartesian_positions_angstrom": [[4.84, 8.319, -16.843], [1.598, 8.324, -16.849], [1.565, 3.071, -15.569], [4.801, 3.08, -15.564], [3.246, 0.2, -12.847], [6.485, 0.202, -12.842], [6.488, 5.482, -12.854], [3.249, 5.484, -12.853], [4.864, 8.056, -12.387], [1.623, 8.056, -12.385], [1.634, 2.804, -12.43], [4.87, 2.803, -12.428], [1.616, 5.208, -10.296], [4.855, 5.209, -10.297], [1.618, 10.432, -10.27], [4.857, 10.432, -10.271], [4.859, 8.447, -10.206], [1.62, 8.448, -10.204], [1.622, 3.218, -10.262], [4.861, 3.219, -10.261], [-0.002, 0.606, -9.345], [3.238, 0.606, -9.345], [-0.004, 5.82, -9.354], [3.236, 5.82, -9.354], [3.24, 7.802, -9.295], [0.0, 7.802, -9.295], [0.003, 2.588, -9.322], [3.241, 2.588, -9.321], [3.238, 10.425, -7.439], [-0.001, 10.425, -7.439], [-0.001, 5.199, -7.445], [3.238, 5.199, -7.445], [3.24, 8.449, -7.457], [0.001, 8.449, -7.457], [0.002, 3.223, -7.477], [3.24, 3.223, -7.477], [4.858, 0.618, -6.544], [1.619, 0.618, -6.544], [1.618, 5.841, -6.548], [4.857, 5.841, -6.548], [4.859, 7.823, -6.514], [1.62, 7.823, -6.514], [4.86, 2.599, -6.526], [1.621, 2.599, -6.526], [4.858, 0.004, -4.653], [4.858, 8.476, -4.672], [4.858, 5.228, -4.653], [4.858, 3.248, -4.68], [1.619, 0.004, -4.653], [1.619, 8.476, -4.672], [1.619, 5.228, -4.653], [1.62, 3.248, -4.68], [3.239, 7.846, -3.74], [3.239, 5.866, -3.74], [3.239, 2.62, -3.74], [3.239, 0.64, -3.74], [6.478, 7.846, -3.74], [6.478, 5.866, -3.74], [6.478, 2.62, -3.74], [6.478, 0.64, -3.74], [6.478, 0.008, -1.87], [6.478, 8.479, -1.87], [6.478, 5.233, -1.87], [6.478, 3.253, -1.87], [3.239, 0.008, -1.87], [3.239, 8.479, -1.87], [3.239, 5.233, -1.87], [3.239, 3.253, -1.87], [4.858, 7.846, -0.935], [4.858, 5.866, -0.935], [4.858, 2.62, -0.935], [4.858, 0.64, -0.935], [1.619, 7.846, -0.935], [1.619, 5.866, -0.935], [1.619, 2.62, -0.935], [1.619, 0.64, -0.935], [1.619, 0.008, 0.935], [1.619, 8.479, 0.935], [1.619, 5.233, 0.935], [1.619, 3.253, 0.935], [4.858, 0.008, 0.935], [4.858, 8.479, 0.935], [4.858, 5.233, 0.935], [4.858, 3.253, 0.935], [6.478, 7.846, 1.87], [6.478, 5.866, 1.87], [6.478, 2.62, 1.87], [6.478, 0.64, 1.87], [3.239, 7.846, 1.87], [3.239, 5.866, 1.87], [3.239, 2.62, 1.87], [3.239, 0.64, 1.87], [3.239, 0.008, 3.74], [3.239, 8.479, 3.74], [3.239, 5.233, 3.74], [3.239, 3.253, 3.74], [6.478, 0.008, 3.74], [6.478, 8.479, 3.74], [6.478, 5.233, 3.74], [6.478, 3.253, 3.74], [1.619, 7.843, 4.654], [1.619, 5.862, 4.679], [1.619, 2.618, 4.653], [1.619, 0.638, 4.674], [4.858, 7.843, 4.654], [4.858, 5.862, 4.679], [4.858, 2.618, 4.653], [4.858, 0.639, 4.674], [4.857, 10.44, 6.516], [1.619, 10.44, 6.516], [1.618, 5.216, 6.522], [4.857, 5.216, 6.522], [1.621, 3.236, 6.547], [4.86, 8.459, 6.55], [4.86, 3.235, 6.546], [1.622, 8.459, 6.549], [6.476, 5.842, 7.471], [3.238, 5.842, 7.471], [6.476, 0.614, 7.459], [3.239, 0.613, 7.459], [0.002, 2.591, 7.439], [3.241, 7.818, 7.445], [3.24, 2.59, 7.44], [0.003, 7.818, 7.444], [3.234, 5.206, 9.315], [6.473, 5.206, 9.315], [-0.002, 10.422, 9.3], [3.236, 10.422, 9.301], [3.241, 3.222, 9.346], [3.244, 8.44, 9.356], [0.002, 3.222, 9.345], [0.005, 8.44, 9.354], [4.855, 0.614, 10.212], [1.614, 5.841, 10.25], [4.853, 5.84, 10.249], [1.616, 0.616, 10.212], [1.62, 2.595, 10.266], [4.859, 2.594, 10.265], [4.865, 7.827, 10.287], [1.626, 7.828, 10.288], [4.854, 10.692, 12.399], [1.59, 5.434, 12.412], [1.615, 10.692, 12.398], [4.828, 5.433, 12.412], [3.235, 8.124, 12.861], [-0.003, 8.124, 12.858], [3.195, 2.834, 12.861], [6.435, 2.837, 12.856], [-1.323, 5.594, 15.45], [3.246, 8.432, 15.776], [1.918, 5.589, 15.448], [0.005, 8.444, 15.768], [1.411, 7.071, 18.19], [3.149, 2.661, 15.764], [4.652, 7.072, 18.198], [-0.09, 2.663, 15.758], [1.571, 0.322, 16.997], [1.36, 4.035, 18.129], [4.812, 0.326, 16.999], [-1.881, 4.039, 18.134], [1.694, 2.759, 20.771], [1.68, 8.489, 20.778], [4.936, 2.756, 20.772], [-1.562, 8.498, 20.78]]}, "structure_relaxed_in_r2scan": {"lattice_angstrom": [[6.478, 0.0, 0.0], [0.0, 10.451, 0.0], [-4.667, 2.55, 36.196]], "species": ["In", "In", "In", "In", "In", "In", "In", "In", "In", "In", "In", "In", "Zn", "Zn", "Zn", "Zn", "O", "O", "O", "O", "O", "O", "O", "O", "Zn", "Zn", "Zn", "Zn", "Zn", "Zn", "Zn", "Zn", "O", "O", "O", "O", "O", "O", "O", "O", "Zn", "Zn", "Zn", "Zn", "Zn", "O", "Zn", "O", "Zn", "O", "Zn", "O", "Zn", "O", "Zn", "O", "Zn", "O", "Zn", "O", "Zn", "O", "Zn", "O", "Zn", "O", "Zn", "O", "Zn", "O", "Zn", "O", "Zn", "O", "Zn", "O", "Zn", "O", "Zn", "O", "Zn", "O", "Zn", "O", "Zn", "O", "Zn", "O", "Zn", "O", "Zn", "O", "Zn", "O", "Zn", "O", "Zn", "O", "Zn", "O", "Zn", "O", "Zn", "O", "Zn", "O", "Zn", "O", "Zn", "Zn", "Zn", "Zn", "O", "O", "O", "O", "O", "O", "O", "O", "Zn", "Zn", "Zn", "Zn", "Zn", "Zn", "Zn", "Zn", "O", "O", "O", "O", "O", "O", "O", "O", "Zn", "Zn", "Zn", "Zn", "In", "In", "In", "In", "In", "In", "In", "In", "In", "In", "In", "In", "In", "In", "In", "In", "In", "In", "In", "In", "In", "In", "In", "In"], "cartesian_positions_angstrom": [[4.804, 8.267, -16.608], [1.565, 8.268, -16.607], [1.561, 3.04, -15.635], [4.8, 3.042, -15.634], [3.243, 0.378, -12.755], [6.482, 0.378, -12.754], [6.48, 5.521, -12.764], [3.241, 5.521, -12.762], [4.86, 8.149, -12.494], [1.621, 8.149, -12.493], [1.629, 2.911, -12.453], [4.868, 2.911, -12.453], [1.626, 5.22, -10.304], [4.864, 5.22, -10.304], [1.626, 10.451, -10.294], [4.865, 10.451, -10.295], [4.867, 8.469, -10.245], [1.628, 8.469, -10.245], [1.625, 3.233, -10.238], [4.864, 3.233, -10.238], [0.006, 0.611, -9.34], [3.245, 0.611, -9.34], [0.007, 5.843, -9.352], [3.246, 5.843, -9.352], [3.247, 7.83, -9.341], [0.008, 7.83, -9.341], [0.006, 2.596, -9.336], [3.244, 2.596, -9.336], [3.242, 10.432, -7.461], [0.003, 10.432, -7.461], [0.003, 5.21, -7.471], [3.242, 5.21, -7.471], [3.242, 8.455, -7.467], [0.004, 8.455, -7.467], [0.003, 3.233, -7.468], [3.242, 3.233, -7.468], [4.861, 0.624, -6.541], [1.622, 0.624, -6.541], [1.622, 5.847, -6.546], [4.861, 5.847, -6.546], [4.862, 7.828, -6.536], [1.623, 7.828, -6.536], [4.861, 2.605, -6.537], [1.622, 2.605, -6.537], [4.858, 0.003, -4.667], [4.858, 8.473, -4.672], [4.858, 5.229, -4.67], [4.858, 3.248, -4.671], [1.62, 0.003, -4.667], [1.62, 8.473, -4.672], [1.619, 5.229, -4.67], [1.62, 3.248, -4.671], [3.239, 7.846, -3.74], [3.239, 5.866, -3.74], [3.239, 2.62, -3.74], [3.239, 0.64, -3.74], [6.478, 7.846, -3.74], [6.478, 5.866, -3.74], [6.478, 2.62, -3.74], [6.478, 0.64, -3.74], [6.478, 0.008, -1.87], [6.478, 8.479, -1.87], [6.478, 5.233, -1.87], [6.478, 3.253, -1.87], [3.239, 0.008, -1.87], [3.239, 8.479, -1.87], [3.239, 5.233, -1.87], [3.239, 3.253, -1.87], [4.858, 7.846, -0.935], [4.858, 5.866, -0.935], [4.858, 2.62, -0.935], [4.858, 0.64, -0.935], [1.619, 7.846, -0.935], [1.619, 5.866, -0.935], [1.619, 2.62, -0.935], [1.619, 0.64, -0.935], [1.619, 0.008, 0.935], [1.619, 8.479, 0.935], [1.619, 5.233, 0.935], [1.619, 3.253, 0.935], [4.858, 0.008, 0.935], [4.858, 8.479, 0.935], [4.858, 5.233, 0.935], [4.858, 3.253, 0.935], [6.478, 7.846, 1.87], [6.478, 5.866, 1.87], [6.478, 2.62, 1.87], [6.478, 0.64, 1.87], [3.239, 7.846, 1.87], [3.239, 5.866, 1.87], [3.239, 2.62, 1.87], [3.239, 0.64, 1.87], [3.239, 0.008, 3.74], [3.239, 8.479, 3.74], [3.239, 5.233, 3.74], [3.239, 3.253, 3.74], [6.478, 0.008, 3.74], [6.478, 8.479, 3.74], [6.478, 5.233, 3.74], [6.478, 3.253, 3.74], [1.62, 7.843, 4.675], [1.619, 5.862, 4.675], [1.619, 2.618, 4.672], [1.619, 0.636, 4.673], [4.858, 7.843, 4.675], [4.858, 5.862, 4.675], [4.858, 2.618, 4.672], [4.858, 0.636, 4.673], [4.855, 10.442, 6.536], [1.616, 10.442, 6.536], [1.616, 5.22, 6.54], [4.855, 5.22, 6.54], [1.618, 3.237, 6.551], [4.857, 8.459, 6.556], [4.857, 3.237, 6.551], [1.619, 8.459, 6.556], [6.474, 5.846, 7.475], [3.236, 5.846, 7.476], [6.474, 0.617, 7.466], [3.236, 0.617, 7.466], [-0.001, 2.595, 7.475], [3.238, 7.825, 7.488], [3.238, 2.595, 7.475], [-0.0, 7.825, 7.488], [3.229, 5.21, 9.342], [6.468, 5.21, 9.342], [-0.009, 10.438, 9.338], [3.23, 10.438, 9.338], [3.236, 3.225, 9.361], [3.238, 8.449, 9.378], [-0.002, 3.225, 9.361], [-0.0, 8.449, 9.377], [4.849, 0.631, 10.231], [1.61, 5.844, 10.25], [4.849, 5.844, 10.251], [1.61, 0.631, 10.231], [1.617, 2.608, 10.308], [4.856, 2.607, 10.308], [4.858, 7.83, 10.335], [1.618, 7.831, 10.336], [4.828, 10.739, 12.473], [1.552, 5.473, 12.447], [1.589, 10.74, 12.474], [4.79, 5.473, 12.448], [3.2, 8.178, 12.828], [-0.039, 8.178, 12.826], [3.206, 2.886, 12.83], [6.444, 2.886, 12.829], [-1.204, 5.598, 15.392], [3.161, 8.514, 15.724], [2.035, 5.597, 15.391], [-0.079, 8.517, 15.721], [1.408, 7.156, 18.026], [3.115, 2.637, 15.726], [4.648, 7.156, 18.03], [-0.124, 2.637, 15.726], [1.526, 0.348, 16.905], [1.37, 4.002, 18.012], [4.764, 0.348, 16.906], [-1.868, 4.002, 18.012], [1.782, 2.672, 20.594], [1.773, 8.51, 20.599], [5.023, 2.672, 20.593], [-1.466, 8.513, 20.602]]}}, {"contact_face": "(110)", "contact_strains_percent": [5.9, 4.5], "area_angstrom2": 50.8, "formula": "In24O48Zn48", "electron_barrier_eV": -0.03, "hole_barrier_eV": 2.53, "interface_energy_J_per_m2": 0.61, "k_mesh": [6, 4, 1], "largest_force_eV_per_angstrom": 0.031, "relaxation_settled": true, "thickest_mixed_layer_angstrom": 0.0, "contact_atoms": 24, "contact_atoms_over_3.6_angstrom_from_the_semiconductors": 12, "structure_from_the_learned_potential": {"lattice_angstrom": [[0.0, 5.226, 0.0], [-9.716, 0.0, 0.0], [-3.33, -0.04, 34.931]], "species": ["In", "In", "In", "In", "In", "In", "Zn", "Zn", "Zn", "O", "O", "O", "O", "O", "O", "Zn", "Zn", "Zn", "O", "Zn", "O", "O", "Zn", "Zn", "O", "O", "O", "Zn", "Zn", "Zn", "Zn", "O", "Zn", "O", "Zn", "O", "Zn", "O", "Zn", "O", "Zn", "O", "Zn", "O", "Zn", "O", "Zn", "O", "Zn", "O", "Zn", "O", "Zn", "O", "Zn", "O", "Zn", "O", "Zn", "O", "Zn", "O", "Zn", "O", "Zn", "O", "Zn", "O", "Zn", "O", "Zn", "O", "Zn", "O", "Zn", "O", "Zn", "O", "Zn", "Zn", "Zn", "O", "O", "O", "Zn", "Zn", "O", "O", "Zn", "O", "Zn", "Zn", "Zn", "O", "O", "O", "O", "O", "O", "Zn", "Zn", "Zn", "In", "In", "In", "In", "In", "In", "In", "In", "In", "In", "In", "In", "In", "In", "In", "In", "In", "In"], "cartesian_positions_angstrom": [[0.023, 0.179, -12.842], [-3.232, 0.163, -12.958], [-6.464, 0.26, -12.892], [-8.17, 2.791, -12.414], [-1.635, 2.718, -12.416], [-4.802, 2.786, -12.351], [-1.618, 5.191, -10.281], [-8.102, 5.196, -10.268], [-4.863, 5.214, -10.308], [-8.095, 3.212, -10.24], [-1.624, 3.21, -10.257], [-4.859, 3.228, -10.194], [-9.722, 0.596, -9.343], [-6.483, 0.597, -9.35], [-3.237, 0.594, -9.364], [-9.72, 2.577, -9.314], [-6.484, 2.577, -9.3], [-3.233, 2.576, -9.299], [-0.0, 3.221, -7.473], [-9.719, 5.197, -7.436], [-6.481, 3.221, -7.459], [-3.235, 3.223, -7.462], [-6.478, 5.197, -7.444], [-3.24, 5.2, -7.45], [-4.858, 0.617, -6.551], [-8.098, 0.614, -6.546], [-1.623, 0.615, -6.546], [-8.101, 2.595, -6.517], [-1.616, 2.596, -6.517], [-4.858, 2.598, -6.518], [-4.858, 0.005, -4.655], [-4.858, 3.252, -4.677], [-1.62, 0.003, -4.652], [-1.618, 3.25, -4.676], [-8.097, 0.003, -4.652], [-8.098, 3.25, -4.676], [-6.478, 2.62, -3.74], [-6.478, 0.64, -3.74], [-3.239, 2.62, -3.74], [-3.239, 0.64, -3.74], [0.0, 2.62, -3.74], [0.0, 0.64, -3.74], [-3.239, 0.008, -1.87], [-3.239, 3.253, -1.87], [0.0, 0.008, -1.87], [0.0, 3.253, -1.87], [-6.478, 0.008, -1.87], [-6.478, 3.253, -1.87], [-4.858, 2.62, -0.935], [-4.858, 0.64, -0.935], [-1.619, 2.62, -0.935], [-1.619, 0.64, -0.935], [-8.097, 2.62, -0.935], [-8.097, 0.64, -0.935], [-1.619, 0.008, 0.935], [-1.619, 3.253, 0.935], [-8.097, 0.008, 0.935], [-8.097, 3.253, 0.935], [-4.858, 0.008, 0.935], [-4.858, 3.253, 0.935], [-3.239, 2.62, 1.87], [-3.239, 0.64, 1.87], [0.0, 2.62, 1.87], [0.0, 0.64, 1.87], [-6.478, 2.62, 1.87], [-6.478, 0.64, 1.87], [0.0, 0.008, 3.74], [0.0, 3.253, 3.74], [-6.478, 0.008, 3.74], [-6.478, 3.253, 3.74], [-3.239, 0.008, 3.74], [-3.239, 3.253, 3.74], [-1.62, 2.617, 4.652], [-1.619, 0.638, 4.676], [-8.096, 2.618, 4.653], [-8.098, 0.639, 4.675], [-4.858, 2.619, 4.656], [-4.858, 0.64, 4.676], [-4.858, 5.216, 6.52], [-1.615, 5.212, 6.518], [-8.101, 5.213, 6.517], [-1.618, 3.232, 6.546], [-8.091, 3.232, 6.548], [-4.857, 3.235, 6.552], [-6.474, 2.592, 7.451], [-3.237, 2.59, 7.445], [-3.234, 0.614, 7.462], [-6.482, 0.614, 7.462], [-9.713, 2.59, 7.435], [0.001, 0.612, 7.475], [-6.485, 5.196, 9.299], [-3.232, 5.196, 9.302], [0.002, 5.197, 9.317], [-3.231, 3.215, 9.353], [-6.481, 3.213, 9.364], [0.007, 3.215, 9.338], [-4.857, 0.624, 10.19], [-8.093, 0.605, 10.255], [-1.623, 0.609, 10.244], [-4.852, 2.608, 10.302], [-8.099, 2.584, 10.275], [-1.611, 2.591, 10.267], [-4.917, 0.191, 12.346], [-8.087, 0.138, 12.419], [-1.546, 0.2, 12.419], [-3.269, 2.88, 12.895], [-6.491, 2.798, 12.967], [-0.026, 2.821, 12.83], [-4.973, 3.124, 15.542], [-2.993, 0.513, 15.177], [-0.083, 3.1, 15.708], [-7.897, 0.54, 15.438], [-7.488, 3.136, 17.655], [-5.5, 0.502, 17.268], [-2.567, 3.075, 17.532], [-0.695, 0.457, 17.411], [-0.276, 3.161, 19.778], [-8.023, 0.558, 19.395], [-5.082, 3.147, 19.495], [-3.203, 0.495, 19.216]]}, "structure_relaxed_in_r2scan": {"lattice_angstrom": [[0.0, 5.226, 0.0], [-9.716, 0.0, 0.0], [-3.303, -0.051, 34.972]], "species": ["In", "In", "In", "In", "In", "In", "Zn", "Zn", "Zn", "O", "O", "O", "O", "O", "O", "Zn", "Zn", "Zn", "O", "Zn", "O", "O", "Zn", "Zn", "O", "O", "O", "Zn", "Zn", "Zn", "Zn", "O", "Zn", "O", "Zn", "O", "Zn", "O", "Zn", "O", "Zn", "O", "Zn", "O", "Zn", "O", "Zn", "O", "Zn", "O", "Zn", "O", "Zn", "O", "Zn", "O", "Zn", "O", "Zn", "O", "Zn", "O", "Zn", "O", "Zn", "O", "Zn", "O", "Zn", "O", "Zn", "O", "Zn", "O", "Zn", "O", "Zn", "O", "Zn", "Zn", "Zn", "O", "O", "O", "Zn", "Zn", "O", "O", "Zn", "O", "Zn", "Zn", "Zn", "O", "O", "O", "O", "O", "O", "Zn", "Zn", "Zn", "In", "In", "In", "In", "In", "In", "In", "In", "In", "In", "In", "In", "In", "In", "In", "In", "In", "In"], "cartesian_positions_angstrom": [[0.027, 0.203, -12.823], [-3.249, 0.185, -12.996], [-6.445, 0.257, -12.899], [-8.148, 2.797, -12.434], [-1.634, 2.77, -12.432], [-4.819, 2.8, -12.364], [-1.61, 5.191, -10.275], [-8.105, 5.199, -10.273], [-4.863, 5.224, -10.325], [-8.095, 3.221, -10.238], [-1.622, 3.216, -10.245], [-4.857, 3.245, -10.183], [-9.72, 0.604, -9.332], [-6.484, 0.604, -9.355], [-3.235, 0.601, -9.371], [-9.716, 2.586, -9.321], [-6.482, 2.588, -9.312], [-3.235, 2.585, -9.309], [-0.001, 3.226, -7.462], [-9.717, 5.202, -7.447], [-6.482, 3.228, -7.452], [-3.234, 3.229, -7.453], [-6.476, 5.204, -7.466], [-3.241, 5.205, -7.474], [-4.857, 0.622, -6.549], [-8.095, 0.619, -6.541], [-1.626, 0.619, -6.543], [-8.099, 2.599, -6.525], [-1.618, 2.599, -6.523], [-4.858, 2.602, -6.528], [-4.858, 0.004, -4.668], [-4.858, 3.25, -4.669], [-1.62, 0.003, -4.664], [-1.619, 3.249, -4.667], [-8.096, 0.002, -4.663], [-8.098, 3.249, -4.668], [-6.478, 2.62, -3.74], [-6.478, 0.64, -3.74], [-3.239, 2.62, -3.74], [-3.239, 0.64, -3.74], [0.0, 2.62, -3.74], [0.0, 0.64, -3.74], [-3.239, 0.008, -1.87], [-3.239, 3.253, -1.87], [0.0, 0.008, -1.87], [0.0, 3.253, -1.87], [-6.478, 0.008, -1.87], [-6.478, 3.253, -1.87], [-4.858, 2.62, -0.935], [-4.858, 0.64, -0.935], [-1.619, 2.62, -0.935], [-1.619, 0.64, -0.935], [-8.097, 2.62, -0.935], [-8.097, 0.64, -0.935], [-1.619, 0.008, 0.935], [-1.619, 3.253, 0.935], [-8.097, 0.008, 0.935], [-8.097, 3.253, 0.935], [-4.858, 0.008, 0.935], [-4.858, 3.253, 0.935], [-3.239, 2.62, 1.87], [-3.239, 0.64, 1.87], [0.0, 2.62, 1.87], [0.0, 0.64, 1.87], [-6.478, 2.62, 1.87], [-6.478, 0.64, 1.87], [0.0, 0.008, 3.74], [0.0, 3.253, 3.74], [-6.478, 0.008, 3.74], [-6.478, 3.253, 3.74], [-3.239, 0.008, 3.74], [-3.239, 3.253, 3.74], [-1.62, 2.616, 4.662], [-1.619, 0.637, 4.666], [-8.096, 2.616, 4.664], [-8.098, 0.638, 4.666], [-4.858, 2.618, 4.668], [-4.858, 0.638, 4.668], [-4.858, 5.218, 6.527], [-1.617, 5.214, 6.523], [-8.099, 5.214, 6.522], [-1.622, 3.236, 6.539], [-8.09, 3.235, 6.542], [-4.86, 3.238, 6.548], [-6.475, 2.596, 7.472], [-3.24, 2.595, 7.465], [-3.234, 0.62, 7.45], [-6.482, 0.62, 7.451], [-9.715, 2.593, 7.444], [0.001, 0.617, 7.46], [-6.483, 5.203, 9.306], [-3.234, 5.206, 9.31], [-0.002, 5.204, 9.319], [-3.233, 3.222, 9.354], [-6.483, 3.219, 9.37], [0.002, 3.223, 9.328], [-4.86, 0.638, 10.177], [-8.095, 0.61, 10.241], [-1.622, 0.615, 10.237], [-4.854, 2.616, 10.323], [-8.108, 2.584, 10.271], [-1.611, 2.593, 10.269], [-4.901, 0.193, 12.356], [-8.082, 0.169, 12.429], [-1.564, 0.194, 12.433], [-3.275, 2.87, 12.894], [-6.47, 2.805, 12.998], [-0.026, 2.828, 12.812], [-4.971, 3.141, 15.589], [-2.981, 0.535, 15.192], [-0.137, 3.102, 15.705], [-7.936, 0.517, 15.462], [-7.515, 3.141, 17.632], [-5.473, 0.499, 17.317], [-2.586, 3.103, 17.547], [-0.688, 0.491, 17.425], [-0.288, 3.173, 19.776], [-8.014, 0.573, 19.378], [-5.062, 3.11, 19.502], [-3.147, 0.483, 19.256]]}}, {"contact_face": "(100)", "contact_strains_percent": [4.5, -0.1], "area_angstrom2": 33.8, "formula": "In18O32Zn32", "electron_barrier_eV": 0.14, "hole_barrier_eV": 2.36, "interface_energy_J_per_m2": 0.82, "k_mesh": [6, 6, 1], "largest_force_eV_per_angstrom": 0.082, "relaxation_settled": true, "thickest_mixed_layer_angstrom": 0.0, "contact_atoms": 18, "contact_atoms_over_3.6_angstrom_from_the_semiconductors": 14, "structure_from_the_learned_potential": {"lattice_angstrom": [[3.239, 5.226, 0.0], [-3.239, 5.226, 0.0], [-0.014, -2.584, 36.561]], "species": ["In", "In", "In", "In", "In", "In", "Zn", "Zn", "O", "O", "O", "O", "Zn", "Zn", "Zn", "Zn", "O", "O", "O", "O", "Zn", "Zn", "Zn", "O", "Zn", "O", "Zn", "O", "Zn", "O", "Zn", "O", "Zn", "O", "Zn", "O", "Zn", "O", "Zn", "O", "Zn", "O", "Zn", "O", "Zn", "O", "Zn", "O", "Zn", "O", "Zn", "O", "Zn", "O", "Zn", "Zn", "O", "O", "O", "O", "Zn", "Zn", "Zn", "Zn", "O", "O", "O", "O", "Zn", "Zn", "In", "In", "In", "In", "In", "In", "In", "In", "In", "In", "In", "In"], "cartesian_positions_angstrom": [[-1.616, 2.178, -15.256], [1.623, 2.177, -15.256], [0.003, -0.432, -13.375], [0.003, 4.794, -13.375], [-1.618, 2.201, -12.227], [1.621, 2.201, -12.227], [1.618, 5.172, -10.302], [-1.621, 5.172, -10.302], [-1.621, 3.219, -10.23], [1.618, 3.219, -10.23], [-0.002, 5.813, -9.367], [-0.003, 0.587, -9.367], [-0.002, 7.8, -9.292], [-0.002, 2.574, -9.292], [-0.002, 10.424, -7.454], [-0.002, 5.199, -7.454], [-0.0, 8.447, -7.456], [-0.0, 3.221, -7.456], [-1.621, 5.84, -6.552], [1.618, 5.84, -6.553], [-1.62, 7.821, -6.515], [1.619, 7.821, -6.515], [1.619, 5.23, -4.656], [1.62, 3.25, -4.673], [-1.62, 5.23, -4.656], [-1.619, 3.25, -4.673], [0.0, 2.62, -3.74], [0.0, 0.64, -3.74], [0.0, 7.846, -3.74], [0.0, 5.866, -3.74], [0.0, 0.008, -1.87], [0.0, 8.479, -1.87], [0.0, 5.233, -1.87], [0.0, 3.253, -1.87], [1.619, 2.62, -0.935], [-1.619, 5.866, -0.935], [-1.619, 2.62, -0.935], [1.619, 5.866, -0.935], [-1.619, 5.233, 0.935], [-1.619, 3.253, 0.935], [1.619, 5.233, 0.935], [1.619, 3.253, 0.935], [0.0, 7.846, 1.87], [0.0, 5.866, 1.87], [0.0, 2.62, 1.87], [0.0, 0.64, 1.87], [0.0, 5.233, 3.74], [0.0, 3.253, 3.74], [0.0, 0.008, 3.74], [0.0, 8.479, 3.74], [-1.619, 2.62, 4.658], [1.619, 5.866, 4.671], [1.62, 2.62, 4.658], [-1.62, 5.866, 4.671], [1.62, 5.218, 6.515], [-1.619, 5.218, 6.514], [-1.618, 3.238, 6.553], [1.621, 3.238, 6.553], [0.0, 0.622, 7.455], [0.0, 5.847, 7.455], [0.002, 7.826, 7.457], [0.002, 2.6, 7.457], [0.001, 10.432, 9.292], [0.001, 5.206, 9.292], [0.002, 8.444, 9.367], [0.002, 3.218, 9.367], [-1.619, 5.855, 10.224], [1.62, 5.855, 10.224], [1.622, 7.806, 10.301], [-1.617, 7.807, 10.301], [1.623, 4.847, 12.226], [-1.616, 4.846, 12.226], [0.009, 2.21, 13.374], [0.008, 7.436, 13.374], [1.624, 4.789, 15.257], [-1.615, 4.788, 15.257], [-0.011, 7.416, 16.661], [-0.01, 2.191, 16.661], [-1.683, 4.789, 18.281], [1.556, 4.791, 18.281], [-0.017, 7.427, 19.918], [-0.016, 2.202, 19.918]]}, "structure_relaxed_in_r2scan": {"lattice_angstrom": [[3.239, 5.226, 0.0], [-3.239, 5.226, 0.0], [-0.017, -1.459, 37.454]], "species": ["In", "In", "In", "In", "In", "In", "Zn", "Zn", "O", "O", "O", "O", "Zn", "Zn", "Zn", "Zn", "O", "O", "O", "O", "Zn", "Zn", "Zn", "O", "Zn", "O", "Zn", "O", "Zn", "O", "Zn", "O", "Zn", "O", "Zn", "O", "Zn", "O", "Zn", "O", "Zn", "O", "Zn", "O", "Zn", "O", "Zn", "O", "Zn", "O", "Zn", "O", "Zn", "O", "Zn", "Zn", "O", "O", "O", "O", "Zn", "Zn", "Zn", "Zn", "O", "O", "O", "O", "Zn", "Zn", "In", "In", "In", "In", "In", "In", "In", "In", "In", "In", "In", "In"], "cartesian_positions_angstrom": [[-1.616, 1.408, -15.342], [1.623, 1.407, -15.342], [-0.005, -0.941, -13.808], [-0.005, 4.286, -13.807], [-1.62, 2.138, -12.155], [1.619, 2.138, -12.155], [1.62, 5.317, -10.318], [-1.619, 5.317, -10.318], [-1.619, 3.371, -10.241], [1.619, 3.371, -10.241], [0.0, 5.938, -9.337], [0.0, 0.712, -9.337], [0.0, 7.932, -9.315], [0.0, 2.706, -9.315], [0.0, 10.505, -7.475], [0.0, 5.279, -7.475], [-0.0, 8.526, -7.445], [-0.0, 3.3, -7.445], [-1.619, 5.899, -6.536], [1.62, 5.899, -6.536], [-1.619, 7.876, -6.527], [1.619, 7.876, -6.527], [1.619, 5.242, -4.673], [1.619, 3.265, -4.659], [-1.619, 5.242, -4.673], [-1.619, 3.265, -4.659], [0.0, 2.62, -3.74], [0.0, 0.64, -3.74], [0.0, 7.846, -3.74], [0.0, 5.866, -3.74], [0.0, 0.008, -1.87], [0.0, 8.479, -1.87], [0.0, 5.233, -1.87], [0.0, 3.253, -1.87], [1.619, 2.62, -0.935], [-1.619, 5.866, -0.935], [-1.619, 2.62, -0.935], [1.619, 5.866, -0.935], [-1.619, 5.233, 0.935], [-1.619, 3.253, 0.935], [1.619, 5.233, 0.935], [1.619, 3.253, 0.935], [0.0, 7.846, 1.87], [0.0, 5.866, 1.87], [0.0, 2.62, 1.87], [0.0, 0.64, 1.87], [0.0, 5.233, 3.74], [0.0, 3.253, 3.74], [0.0, 0.008, 3.74], [0.0, 8.479, 3.74], [-1.619, 2.624, 4.668], [1.619, 5.874, 4.656], [1.619, 2.624, 4.668], [-1.619, 5.874, 4.656], [1.62, 5.246, 6.522], [-1.619, 5.246, 6.522], [-1.619, 3.27, 6.533], [1.62, 3.27, 6.533], [0.0, 0.667, 7.437], [0.0, 5.893, 7.437], [0.0, 7.87, 7.466], [0.0, 2.644, 7.466], [0.001, 10.514, 9.305], [0.001, 5.289, 9.305], [0.0, 8.523, 9.329], [0.0, 3.297, 9.329], [-1.619, 5.955, 10.224], [1.62, 5.955, 10.224], [1.62, 7.896, 10.306], [-1.619, 7.896, 10.306], [1.62, 4.716, 12.137], [-1.619, 4.716, 12.137], [0.001, 1.804, 13.713], [0.001, 7.03, 13.712], [1.626, 4.307, 15.354], [-1.612, 4.306, 15.354], [-0.006, 7.013, 17.07], [-0.006, 1.787, 17.071], [-1.661, 4.601, 18.788], [1.578, 4.602, 18.788], [-0.04, 7.418, 20.356], [-0.04, 2.193, 20.356]]}}], "notes_on_the_results": {"notes": ["at electron barriers under 0.37 eV the Fermi level is inside r²SCAN's own conduction band, whose electrons may hold the barrier up", "in cell 1 the thin contact has sheared, changed its structure or lost its order, as most atoms in its middle have left its crystal's sites, and the interface energy includes what that gained", "the learned potential has this contact's own cell up to 4% from r²SCAN's, so its choice of cells, and the strain energy that the interface energy rests on, are less sure"]}, "run_times": ["structure search with the learned potential PET-MAD, 3 runs (82 to 164 atoms): 491 to 1,113 s each on 16 vCPUs (AMD EPYC).", "r²SCAN relaxation in our DFT code, 3 runs (82 to 164 atoms): 118 to 194 s each on 16 vCPUs (AMD EPYC, Intel Xeon).", "r²SCAN single point in our DFT code (164 atoms): 1,059 s on 16 vCPUs (AMD EPYC).", "r²SCAN single point in our DFT code, 2 runs (82 to 120 atoms): 89 to 127 s each on 16 vCPUs (AMD EPYC)."]}